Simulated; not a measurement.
{"formula": "Cu2ZrTe3", "space_group": "C2/m", "property": "point defect", "of": {"defect": "Cu on Zr's site"}, "method": {"name": "HSE06 supercell at one k-point, with the atoms held where r²SCAN+rVV10 left them after a search in PBEsol, and corrected for its size", "program": "VASP 6.6.1, with our DFT code for the band gap and the permittivities, and pydefect 0.10.1 for the correction", "known_error": "This sort of defect wasn't checked systematically, but donors' levels deeper than 0.1 eV were 0.3 eV from measured ones on average, and anion vacancies' 0.5 eV; those tests had no host whose gap r²SCAN closes."}, "notes": ["Charges from −1 to −3 were calculated, in a supercell of 48 atoms whose images lie 10.9 Å apart. There, at one mean-value k-point, away from Γ, VASP relaxed nine defect structures with PBEsol, and then, with r²SCAN+rVV10, the best at each charge that the defect held. A relaxation stops, often at its first step in the second functional, once it is predicted to gain under 4 meV more in the first or 8 meV in the second, and that gain is counted. One that runs out of steps may have up to 50 meV left. The size correction (after Kumagai and Oba) uses a static permittivity of 11 to 21 by axis, from our DFT code's perturbation theory with r²SCAN. That functional gives this crystal next to no gap, so the permittivity is a rough one, from a coarse k-mesh that avoids the points of high symmetry, and with the response to a field in HSE06.", "The remaining notes are on the crystal's structure and ground state.", "r²SCAN+rVV10 puts Cu's and Ag's filled d levels too high, so such a compound's gap is typically 0.6 to 1.1 eV too narrow, and can close."], "caution": "Some of these results are doubtful; see the notes after them.", "structure": {"cell": {"a": 20.375, "b": 4.062, "c": 7.289, "beta": 98.83}, "sites": [["Cu", "4i", 0.0487, 0, 0.1482], ["Cu", "4i", 0.2857, 0, 0.576], ["Zr", "4i", 0.3539, 0, 0.9493], ["Te", "4i", 0.079, 0, 0.8171], ["Te", "4i", 0.2499, 0, 0.2204], ["Te", "4i", 0.4154, 0, 0.6372]], "relaxed_in": "r²SCAN+rVV10", "starting_structure": "a calculated one from the Materials Project"}, "values": {"host_band_gap_eV": 0.3, "further_charges_may_be_stable": true}, "ground_state": {"method": "r²SCAN+rVV10", "program": "our DFT code", "energy_above_hull_meV_per_atom": 0, "magnetic_order": "none"}, "notes_on_the_results": {"notes": ["VASP then ran HSE06 on three of the defect's structures and on the perfect cell, with the atoms held. Those are the states that were stable in r²SCAN or might become so, with any other spin that lay lowest in PBEsol but that neither of the two could hold, and the hybrid hasn't tested any other charge. The valence-band top is the perfect cell's highest level, moved by r²SCAN's step from its k-point to the true top, and the gap of 0.3 eV is HSE06's by our DFT code. Spin–orbit coupling is left out, and may narrow that gap by up to a few tenths of an eV.", "A carrier that is widely spread in r²SCAN isn't shown to be localised in the hybrid. In so small a cell its exchange with itself and the size correction then make its level too deep, so that isn't settled. In our tests such acceptors came out 0.15 to 0.35 eV deeper than measured.", "As the Fermi level rises through the gap, the defect's charge goes from 0 to −1, then −2. (0/−1) is shallow: no supercell had that charge, and a hydrogen-like model with a calculated band mass of 0.3 free-electron masses binds it by roughly 0.019 eV. (−1/−2) isn't settled, and came out 0.17 eV above the valence-band top and 0.12 eV below the conduction-band bottom. No positive state was found to be stable in the gap.", "Counting from the valence-band top, the study from r²SCAN+rVV10's energies, in the same gap, has (0/−1) not settled; (−1/−2) not settled. Not all of that study's levels are settled.", "At a charge of −2, with one unpaired electron and 37% of the atoms' spin on one Te and one Cu, it has 2 Cu at 2.48 to 2.55 Å and 3 Te at 2.53 Å, where Zr had 6 Te at 2.76 to 3.11 Å and 3 Cu at 2.86 to 3.00 Å (of which 1 Cu is now 3.37 Å away and 3 Te are now 3.83 to 3.96 Å away), and lies 1.2 Å off the site. At a charge of −1, it has 5 Te at 2.55 to 3.22 Å and 2 Cu at 2.59 to 2.68 Å, where Zr had 6 Te at 2.76 to 3.11 Å and 3 Cu at 2.86 to 3.00 Å (of which 1 Cu is now 3.76 Å away and 1 Te is now 3.67 Å away), and lies 0.7 Å off the site.", "Where Cu has a partly filled d or f shell, its levels are less sure, since its structures and spins come from semilocal functionals, and a hybrid too can misplace such a shell. No run was made at a charge of 0, so a deeper state there isn't ruled out. No run was made at a positive charge, since the search stops where PBEsol shows no level of the defect's own for more holes, so such a state isn't ruled out. That near the conduction-band bottom, and at so high a charge, (−1/−2) may not lie in the gap at all, given the error of the correction for the cell's size.", "Each charge's spin was chosen at a k-point that splits degenerate levels, and in PBEsol unless another came close there, so a higher one may be the true one. With so narrow a gap in r²SCAN the bands are far from parabolic, so the band mass is rough, and so is a shallow level's depth. Only the nearest neighbours are listed, so longer bonds may be left out.", "The closed shell at a charge of −3 didn't come out stable, but may be, since in r²SCAN the size correction and the valence-band top's move to HSE06's come to over two thirds of its level's height.", "In r²SCAN+rVV10 the crystal's bands meet or nearly do, so its step to the valence-band top is rough."]}, "run_times": {"this_property": ["Our DFT code, r²SCAN single point (12 atoms, 36 k-points): 10 s on 4 vCPUs (AMD EPYC).", "Our DFT code, r²SCAN single point (12 atoms, 360 k-points): 16 s on 16 vCPUs (AMD EPYC).", "Our DFT code, r²SCAN single point with band energies, 3 runs (12 atoms, 160 k-points): from 10 s (bands at 21 k-points) to 22 s (bands at 233 k-points) on 16 vCPUs (AMD EPYC), summing to 43 s.", "Our DFT code, r²SCAN single point with band energies (12 atoms, 80 k-points, bands at 4 k-points): 20 s on 4 vCPUs (AMD EPYC).", "Our DFT code, HSE06 single point with band energies, 4 runs (12 atoms, 64 k-points): from 6.2 min (bands at 3 k-points) to 8.2 min (bands at 11 k-points) on 16 vCPUs (AMD EPYC), summing to 30 min.", "Our DFT code, HSE06 single point (12 atoms, 64 k-points): 3.6 min on 16 vCPUs (AMD EPYC).", "Our DFT code, r²SCAN DFPT permittivity and Born charges with their ground state, stopped by an error (12 atoms, 36 k-points): 4.5 min on 16 vCPUs (AMD EPYC).", "Our DFT code, HSE06 DFPT permittivity and Born charges with their ground state (12 atoms, 36 k-points): 46 min on 32 vCPUs (AMD EPYC).", "Our DFT code, r²SCAN DFPT Γ-point phonons with their ground state (12 atoms, 36 k-points): 19 min on 16 vCPUs (AMD EPYC).", "pydefect, finite-size charge corrections, 15 runs: 2 to 4 s each on 4 vCPUs (AMD EPYC), summing to 45 s.", "Its runs, timed or not, include those on the perfect crystal, and the semilocal search for the defect's structures."]}}